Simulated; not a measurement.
{"formula": "Cs2Mg2BiP", "space_group": "P4mm", "property": "refractive index and optical absorption", "method": {"name": "r²SCAN with spin–orbit coupling, by independent particles, with the shift that would give HSE06's gap without the coupling, and without excitons, local fields or phonons", "program": "dft", "known_error": "In our tests it missed 15 measured gaps of compounds of Tl, Pb or Bi by 0.4 eV on average, mostly too low, and eight refractive indices were 4% too high."}, "notes": ["Each transition is smeared by 0.1 eV, which limits how well an onset is placed.", "The remaining notes are on the crystal's structure and ground state.", "Without spin–orbit coupling, the gap in r²SCAN+rVV10 of a compound of Pb, Bi or Po can be far wider than the real one, as it is in PbTe and Bi₂Te₃.", "With spin–orbit coupling a gap in r²SCAN+rVV10 is usually too narrow, so it needn't be nearer the real one than the gap without."], "caution": "Some of these results are doubtful; see the notes after them.", "values": {"refractive_index_at_long_wavelengths": 2.73, "electronic_permittivity": 7.43, "refractive_index_at_589_nm": 3.21, "refractive_index_at_589_nm_by_polarisation": {"across c": 3.23, "along c": 3.16}, "birefringence_at_long_wavelengths": 0.079, "birefringence_at_589_nm": 0.074, "abbe_number": null, "onset_of_direct_absorption_at_1_per_μm_eV": 1.37, "onset_above_band_gap_eV": 0.43, "onset_of_direct_absorption_at_10_per_μm_eV": 2.48, "direct_absorption_at_589_nm_per_μm": 4.6, "efficiency_of_an_ideal_solar_cell_0.5_μm_thick_by_direct_absorption_percent": 20.5}, "structure": {"cell": {"a": 4.736, "c": 8.729}, "sites": [["Cs", "1a", 0, 0, 0], ["Cs", "1b", 0.5, 0.5, 0.2756], ["Mg", "2c", 0.5, 0, 0.663], ["Bi", "1a", 0, 0, 0.466], ["P", "1b", 0.5, 0.5, 0.8147]], "relaxed_in": "r²SCAN+rVV10", "starting_structure": "a calculated one from the Open Quantum Materials Database"}, "ground_state": {"method": "r²SCAN+rVV10", "program": "dft", "energy_above_hull_meV_per_atom": 43, "magnetic_order": "none"}, "notes_on_the_results": {"notes": ["Every transition is moved up by 0.25 eV, which without the coupling would make the least direct gap 1.45 eV, as in HSE06. The coupling narrows r²SCAN's least direct gap by 0.43 eV, to 0.77 eV, which the shift makes 1.02 eV. It narrows r²SCAN's band gap by 0.43 eV, and the same change turns the 1.37 eV in HSE06 into 0.94 eV.", "Direct absorption that is under 1 per μm, but can still matter in a thick piece, begins at the least direct gap of 1.02 eV.", "Some polarisation reaches 1 per μm at 1.24 eV, and at 1.86 eV all of them do, a spread of 0.62 eV. By axis, it is first reached at 1.24 eV across c and 1.86 eV along c.", "Up to 8 eV, the mean ε₂, smoothed by 0.1 eV, has a peak of 13 at 4.0 eV.", "Light of 589 nm lies above the direct gap, so the index there is the real part of a complex one, which we haven't tested and which can change fast with the wavelength. The mean index rises by 0.3690 from 656 to 486 nm, for an Abbe number of 6.0, which doesn't count, since the crystal absorbs at or near those wavelengths.", "Sunlight (AM1.5G) offers 51.5 mA/cm² above the band gap of 0.94 eV, of which a film 500 nm thick on a mirror, with no reflection at its front, absorbs 34.7 by direct transitions. With only the radiative loss of a perfect absorber with that gap, a film's efficiency would be 20.5%.", "Without the coupling, by the same functional and shift, absorption would reach 1 per μm at 1.65 eV, which is 0.28 eV above its band gap of 1.37 eV; the spread between polarisations would be 0.76 eV; at 589 nm the absorption would be 2.1 per μm and the index 3.10; a film's efficiency would be 24.0%."]}, "run_times": {"this_property": ["r²SCAN single point, 2 runs (6 atoms): 8 s (75 k-points) and 11 s (192 k-points) on 4 vCPUs (Intel Xeon).", "r²SCAN single point with band energies, 2 runs (6 atoms, 75 k-points): 10 s (bands at 12 k-points) and 17 s (bands at 59 k-points) on 4 vCPUs (Intel Xeon).", "HSE06 single point with band energies (6 atoms, 72 k-points, bands at 3 k-points): 12 s on 16 vCPUs (Intel Xeon).", "r²SCAN+SOC single point with band energies (6 atoms, 75 k-points, with a search for the band edges over many further k-points): 7 s on 16 vCPUs (Intel Xeon).", "r²SCAN+SOC single point with independent-particle optics (6 atoms, 216 k-points, 13,824-point k-mesh for the optics, 128 bands): 14 min on 16 vCPUs (Intel Xeon).", "r²SCAN single point with independent-particle optics (6 atoms, 216 k-points, 13,824-point k-mesh for the optics, 64 bands): 80 s on 16 vCPUs (Intel Xeon).", "r²SCAN single point with independent-particle optics (6 atoms, 100 k-points, 50-point k-mesh for the optics, 64 bands, k·p interpolation between the k-points): 38 s on 4 vCPUs (Intel Xeon).", "Together these used 4.2 vCPU-hours."]}}